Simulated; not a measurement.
{"formula": "LuY3O6", "space_group": "C2", "property": "point defect", "of": {"defect": "Y vacancy", "site": ["Y", "4c", 0.0009, 0.2808, 0.2478]}, "method": {"name": "r²SCAN supercell at one k-point, searched from several starting structures in PBEsol, corrected for its size, and set against HSE06's band edges", "program": "VASP 6.6.1, with our DFT code for the band edges and the permittivity, and pydefect 0.10.1 for the correction", "known_error": "This sort of defect wasn't checked systematically, but donors' levels deeper than 0.1 eV were 0.4 eV from measured ones on average, and anion vacancies' 0.6 eV, and localised holes were up to 0.8 eV too deep; formation energies were 0.5 eV off for Schottky and Frenkel pairs, nearly all in halides, and a like calculation of neutral oxygen vacancies was 0.8 eV off."}, "notes": ["At a charge of −1 or above, the vacancy's holes can bond the anions around it in many ways. So further starting structures brought those anions together, or moved one towards the empty site. The most promising new structures, if any, were also relaxed in r²SCAN, and count where it finds them clearly lower. A still lower one isn't ruled out.", "The remaining notes are on the crystal's structure and ground state.", "The gap in r²SCAN is typically 20 to 30% too narrow, by our tests."], "caution": "Some of these results are doubtful; see the notes after them.", "values": {"host_band_gap_eV": 5.59, "stable_charges": null, "transition_levels": [{"charges": "+2/+1", "above_valence_band_eV": 0.87, "below_conduction_band_eV": 4.72}, {"charges": "+1/0", "above_valence_band_eV": 1.1, "below_conduction_band_eV": 4.5}, {"charges": "0/-1", "above_valence_band_eV": null, "below_conduction_band_eV": null}, {"charges": "-1/-2", "above_valence_band_eV": null, "below_conduction_band_eV": null}, {"charges": "-2/-3", "above_valence_band_eV": 1.92, "below_conduction_band_eV": 3.67, "kind": "hole localised at the defect"}], "formation_energy_with_fermi_level_at_valence_band_top_eV": {"+2": 4.67, "+1": 5.54, "0": 6.64, "-1": null, "-2": 9.13, "-3": 11.06}, "formation_energy_with_fermi_level_in_mid_gap_eV": 2.67, "growth_for_these_energies": {"favours_the_defect": "most", "chemical_potentials_from_elements_at_0_K_eV": {"Y": -8.03}, "in_equilibrium_with": ["O₂ gas at 1000 K and 1 bar", "solid Y₂O₃ from the Materials Project"]}, "opposite_growth": {"chemical_potentials_from_elements_at_0_K_eV": {"Y": -0.03}, "in_equilibrium_with": ["elemental Lu", "solid Lu₂O₃ from the Materials Project", "solid Y₂O₃ from the Materials Project"], "adds_to_formation_energy_eV": 8.0}, "unpaired_electrons": {"+2": 1, "+1": 0, "0": 1, "-1": 0, "-2": 1, "-3": 0}, "capture_of_a_carrier": {"charge_before": -2, "captures": "electron", "zero_phonon_line_eV": 3.67, "relaxation_energy_eV": 1.05, "mean_phonon_energy_meV": 49, "huang_rhys_factor": 21.6, "classical_barrier_to_nonradiative_capture_eV": 1.63, "emission_peak_if_radiative_eV": 2.62, "emission_width_at_300_K_eV": 0.62}}, "structure": {"cell": {"a": 14.913, "b": 10.548, "c": 10.543, "beta": 134.99}, "sites": [["Lu", "2a", 0, 0, 0], ["Lu", "2a", 0, 0.498, 0], ["Lu", "4c", 0.249, 0.2819, 0.2166], ["Y", "2b", 0, 0.0636, 0.5], ["Y", "2b", 0, 0.5656, 0.5], ["Y", "4c", 0.0009, 0.2808, 0.2478], ["Y", "4c", 0.0005, 0.7827, 0.7504], ["Y", "4c", 0.2174, 0.5319, 0.4671], ["Y", "4c", 0.2187, 0.0319, 0.969], ["Y", "4c", 0.249, 0.7819, 0.2809], ["O", "4c", 0.0959, 0.6501, 0.2038], ["O", "4c", 0.0981, 0.4119, 0.4879], ["O", "4c", 0.0995, 0.1517, 0.995], ["O", "4c", 0.1017, 0.9104, 0.7087], ["O", "4c", 0.128, 0.9249, 0.2778], ["O", "4c", 0.1285, 0.423, 0.9793], ["O", "4c", 0.1301, 0.1409, 0.4787], ["O", "4c", 0.1305, 0.6427, 0.7814], ["O", "4c", 0.1395, 0.8818, 0.0202], ["O", "4c", 0.1409, 0.1842, 0.7626], ["O", "4c", 0.1417, 0.3798, 0.2587], ["O", "4c", 0.1432, 0.6863, 0.5239]], "relaxed_in": "r²SCAN", "starting_structure": "a guess, made by putting other elements into another crystal's structure, and relaxing or resizing it with learned potentials"}, "ground_state": {"method": "r²SCAN", "program": "our DFT code", "energy_above_hull_meV_per_atom": 2, "magnetic_order": "none"}, "notes_on_the_results": {"notes": ["Charges from +3 to −3 were calculated, in a supercell of 80 atoms whose images lie 10.5 Å apart. There, at one mean-value k-point, away from Γ, VASP relaxed 74 defect structures with PBEsol, and then, with r²SCAN, the best at each charge that the defect held. A relaxation stops, often at its first step in the second functional, once it is predicted to gain under 4 meV more in the first or 8 meV in the second, and that gain is counted. One that runs out of steps may have up to 50 meV left. The size correction (after Kumagai and Oba) uses a static permittivity of 12.7 to 12.9 by axis. Of three sites it is on the one that is lowest at a charge of −3, by 0.00 and 0.09 eV in PBEsol. Its other charges were started only there, and on another site its levels may differ. Of the seven sites that Y has, only three were calculated.", "Aligned by the mean electrostatic potential, HSE06's valence-band top lies 0.84 eV below r²SCAN's, and its conduction-band bottom 0.24 eV above r²SCAN's, whose gap is 4.51 eV with the supercell's settings. Unless it is said below, a deep level stays put while those edges move, so its depth changes by that edge's shift.", "The charges' crossing (0/−3) lies 1.47 eV above the valence-band top. At the level (−2/−3) the hole is localised on a single O (one with 2 Lu and 1 Y neighbours). Its energy is taken from the orbital that it empties, in the distorted cell with that orbital filled, since r²SCAN would spread it out, and moves with the valence-band top from r²SCAN to HSE06.", "At a charge of −3, its 6 nearest O (at first 2.28 Å away) move about 0.3 Å outwards. At a charge of 0, with one unpaired electron and 79% of the atoms' spin on two O, one O atom nearby moves 1.6 Å towards the site, and then has 1 O at 1.39 Å. At a charge of +1, one O atom nearby moves 2.0 Å, into the empty site, and then has 2 O at 1.49 Å. At a charge of +2, with one unpaired electron and 65% of the atoms' spin on two O, one O atom nearby moves 3.0 Å, into the empty site, and then has 2 O at 1.44 Å. At a charge of −2 the defect has the localised hole. 69% of its orbital is on one O, with 7% on another O nearby. The first O's 2 bonds to Lu, of 2.11 to 2.22 Å, lengthen by between 0.08 and 0.12 Å, and its bond to Y, of 2.14 Å, lengthens by 0.15 Å.", "These energies put the crystal 2 meV per atom above its competing phases of other formulas, which is within the functional's error, so it is taken as level with them, which narrows the chemical potentials' range or fixes them.", "At a charge of −2 the defect can capture an electron from the conduction-band bottom, which frees 3.67 eV. The atoms then move, by 2.6 amu^½ Å in mass-weighted distance, and give 1.05 eV to phonons, so the emission peaks at 2.62 eV. Of that relaxation, 0.34 eV is the correction for the cell's size, mostly for the ions' polarisation beyond it. The motion and its forces are only those within the cell. By the forces that set off that motion, the phonons' mean energy is 49 meV, and so the Huang–Rhys factor is 22. That makes the band 0.53 eV wide at half its height in the cold, and 0.62 eV at 300 K. The two states' parabolas cross 1.6 eV up, which is the classical barrier to capture without light. Any error in HSE06's gap passes into these energies. Stiff modes rule the phonons' mean energy, so the Huang–Rhys factor is a lower bound. The electron is taken from its band's edge, though by this method it first traps itself in this crystal, by perhaps 0.42 eV, which would lower the zero-phonon line by as much. In our tests in GaN, this method's emission peaks were 0.15 to 0.9 eV too low.", "These further numbers aren't settled. A state at a charge of +3 isn't counted, since this method can't put a further, loosely held hole on the same footing as the trapped first one. If it is counted, then by r²SCAN's own states, at +3, +2, +1, 0, −1, −2 and −3, without the trapped one, (+3/+2) lies 0.27 eV above the valence-band top.", "The closed shell at a charge of −1 came out unstable beside a stable open one, from whose structure it wasn't started. So a lower form or spin of it may have been missed, and its energy and levels aren't settled. With the Fermi level at the valence-band top, Lu on Y's site and a distant vacancy of Lu together cost 1.4 eV less, so there this vacancy may turn into such a pair. By this method a hole also traps itself in the perfect crystal, by 0.49 eV, so no more than the rest of its depth binds it to the defect.", "These numbers aren't settled, and are only for information. The charges that came out stable are +2, +1, 0, −2 and −3. With the Fermi level at the valence-band top, the formation energy came out at 8.33 eV at a charge of −1. Counted from the valence-band top, the runs put the level (0/−2) at 1.25 eV.", "O₂ is taken as no richer than at 1000 K and 1 bar, and all else is at 0 K. With the Fermi level less than 1.91 eV below the conduction-band bottom its energy is below zero, so it would form until it had pushed the Fermi level back.", "The size correction reaches 1.8 eV, so the energy at a charge of −3 is less sure. The charge +1 is stable by only 0.11 eV, which is within this method's error, so it may not be stable at all. Its structure at a charge of −1 isn't described here, and may differ by bonds that are broken or made. Only the nearest neighbours are listed, so longer bonds may be left out. HSE06 often makes so wide a gap too narrow, by a few tenths of an eV or, in the widest, by over 2 eV, so levels may lie further from one edge or both than is given, and one just inside the true gap may be missed. The edges' error also passes into the formation energies of charged states, and of those with a shallow or localised carrier."]}, "run_times": {"this_property": ["Our DFT code, r²SCAN single point (40 atoms, 24 k-points): 16 s on 16 vCPUs (AMD EPYC).", "Our DFT code, HSE06 single point with band energies (40 atoms, 2×2×2 k-mesh, bands at 2 k-points): 5.1 min on 16 vCPUs (AMD EPYC).", "Our DFT code, r²SCAN single point with band energies (40 atoms, 32 k-points, bands at 4 k-points): 25 s on 16 vCPUs (AMD EPYC).", "Our DFT code, r²SCAN DFPT Γ-point phonons, permittivity and Born charges with their ground state (40 atoms, 24 k-points, further k-points of its own for the field's response): 5.0 min on 16 vCPUs (AMD EPYC).", "pydefect, finite-size charge corrections, 88 runs: 2 to 6 s each on 4 vCPUs, summing to 4.0 min.", "Its runs, timed or not, include those on the perfect crystal, and any on an element, but not those behind its hull of competing phases."]}}